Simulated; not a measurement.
{"formula": "HfTi2O", "space_group": "Cmmm", "property": "surface energy and work function", "of": {"face": "(1 1 0)", "termination": "half a plane of O, with Ti at 0.70 Å beneath it as cut"}, "method": {"name": "r²SCAN on a slab", "program": "dft", "known_error": "In our r²SCAN tests, work functions were 0.2 eV too low on average and up to 0.7 (37 faces of 16 crystals), and five elements' mean surface energies within 21% of measurement; compounds' are untested."}, "notes": ["The surface stress is rough: in our test on one face of a metal, it went from 0.8 to 1.9 N/m with the mesh and the thickness.", "The cut leaves half of one plane on each side, and a face that ends in a whole plane can have very different values.", "The cut breaks 27.9 Hf–Ti (3.11 Å), 14.0 Ti–O (2.08 Å), 14.0 Ti–Ti (2.65 to 2.88 Å) and 7.0 Hf–O (2.31 Å) bonds per nm², for the two new faces together.", "The slab is bare and stoichiometric. A learned potential (PET-OMat) chose its cut and starting positions, from which r²SCAN relaxed it. A reconstruction may have been missed, and no other thickness was tried.", "The values leave out spin–orbit coupling."], "values": {"surface_energy_J_per_m2": 2.39, "work_function_eV": 3.68, "tensile_surface_stress_averaged_over_directions_N_per_m": 1.2, "outer_atoms_move_out_from_slab_middle_A": {"O": -0.21}}, "structure": {"cell": {"a": 4.628, "b": 8.333, "c": 3.007}, "sites": [["Hf", "2a", 0, 0, 0], ["Ti", "4j", 0, 0.3275, 0.5], ["O", "2b", 0.5, 0, 0]], "relaxed_in": "r²SCAN", "starting_structure": "a calculated one, made by putting other elements into a structure from the Materials Project or the Crystallography Open Database and relaxing it with the learned potential PET-OMat", "slab": {"atoms": 32, "thickness_A": 16.2, "surface_cell": {"a": 4.77, "b": 6.01, "gamma": 90.0}}}, "ground_state": {"method": "r²SCAN", "program": "dft", "energy_above_hull_meV_per_atom": 0, "magnetic_order": "none"}, "notes_on_the_results": {"notes": ["Another cut of this face gives 2.69 J/m², as the mean of its two sides."]}, "run_times": {"this_property": ["The learned potential PET-OMat, first guess at the structure, which DFT may not use (4 atoms): 18 s on 4 vCPUs (Intel Xeon).", "The learned potential PET-OMat, screening and relaxations of candidate slabs, 3 runs (at most 112 atoms): from 20 s (1 face) to 87 s (13 faces) on 16 vCPUs, summing to 2.2 min.", "r²SCAN relaxation in a fixed cell (24 atoms, 64 k-points, cell with vacuum, 6 steps): 4 s on one H100 GPU.", "r²SCAN relaxation in a fixed cell, 3 runs (cell with vacuum, 5 steps): from 36 s (16 atoms, 96 k-points) to 51 s (32 atoms, 48 k-points) on 16 vCPUs (AMD EPYC), summing to 2.1 min.", "r²SCAN single point, 5 runs: from 18 s (8 atoms, 1,836 k-points) to 50 s (32 atoms, 108 k-points, cell with vacuum) on 16 vCPUs (AMD EPYC), summing to 3.2 min.", "r²SCAN single point, 3 runs (4 atoms): from 21 s (3,672 k-points) to 38 s (3,456 k-points) on 4 vCPUs, summing to 92 s.", "Together these used 2.1 vCPU-hours and 4 s of an H100.", "These runs were for 4 cuts of its faces together."]}}